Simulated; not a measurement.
{"film": "amorphous InGaZnO₄ (cooled at 270 K/ps)", "defect": "one added H", "series": "Added H atoms in amorphous InGaZnO₄ (cooled at 270 K/ps), from site to site", "method": "Plane-wave PAW DFT in our DFT code, at the one k-point (¼, ¼, ¼) and at the film's own fixed lattice. r²SCAN found the structures, with the middle of a smooth cutoff at 330 eV in the searches and then at 540 eV. HSE06, DD-PBE0 and HISS are single points at those structures, at 510 eV. DD-PBE0 has 1/ε∞ = 0.279 of exact exchange, by the film's calculated ε∞, and HISS is a double range-separated hybrid. An even number of electrons was relaxed without spin, and then tested for a lower magnetic state in r²SCAN, but in the hybrids only at saddles with a narrow gap. \"HSE06, relaxed\" is no single point, but has each structure converged again in HSE06. At each charge DFT relaxed starting structures about the site, and for a full shell that stayed there a learned potential proposed more. The lowest form at the site was taken, which needn't be the lowest in the cell. Where hops were searched, it then settled, step by step, into any lower minimum that it reaches with its electrons kept, either over less than 0.2 eV or, if that minimum is no hop away, by a way no higher than its lowest hop. Values are for the settled form unless they say otherwise. H was searched throughout one sphere, of radius 3.5 Å about an O, so its forms lie at different places. At +1 it's a hydroxyl. At −1 it was searched as H⁻ on metal, and separately as a hydroxyl beside two electrons that metals trap within 4.2 Å of the H, and a level takes the lower of those in each method unless it says otherwise. That second search mostly began by drawing two metals together as the O between them made way. It had no learned potential, hops or settling, so how fast its form arises is unknown, and charge 0 wasn't started from it. A hop moves an O or H by over 1.5 Å to another site, or changes what an H is bonded to. It keeps any trapped electrons at every minimum and saddle on its way, and in r²SCAN has a barrier back of at least 0.15 eV. Its barrier is r²SCAN's highest saddle over the start, with no zero-point energy or correction for images. Where it has several, those within 0.1 eV of that one were tested too, and some lower ones, as where its prefactor is large. Its rate adds the waiting time over any of them that lengthens the wait by a quarter or more in some method. An untested one may still be the slowest. A rate is along that one way, and counts no time in any minimum but the start. A hop's end may fall further. A single hop may be undone, so these aren't the activation energies of diffusion. Climbing-image nudged elastic bands (NEBs) ran towards the likeliest neighbouring minima. A saddle was sought at each hump, and any that converged was relaxed down both sides, until saddles, or NEBs with no hump, joined the two ends, or a few rounds had run. The lowest hops found are given, with each sort of end in turn. Rates are from harmonic transition-state theory with quantum modes and no thermal expansion, times Skodje and Truhlar's tunnelling factor for a parabolic barrier. A prefactor is one saddle's rate divided by exp(−barrier/kT), so it includes the zero-point energy, which the barrier leaves out. Every method's rate has r²SCAN's prefactor, in which any other mode within 15 cm⁻¹ of zero counts as 15. The modes are the whole cell's, at the lower cutoff. Structures and charges are r²SCAN's. In, Ga and Zn count as bonded to O within 2.65, 2.35 and 2.5 Å, and to H within 2.45, 2.2 and 2.25. A bond to O is broken or made if it passes that by 0.15 Å on both sides. Coordinates are in Å from the O, the vacant site, the H or the middle of two H.", "film's_making": "The film is modelled by 8 cubic, periodic and stoichiometric cells of 168 atoms, with no surface and no hydrogen of their own. A learned potential cooled each from a melt, at 270 K/ps from 1,900 to 700 K, at no pressure. r²SCAN relaxed the cells to zero pressure, though a cube keeps a shear stress of about 1 GPa, and aged them: it put a vacancy (neutral, and +2) or a proton at each O, or a hydride beside each metal atom, relaxed, undid that and relaxed again, and kept any form that was over 0.04 eV lower with no O–O or metal–metal bond. A wider search can still find lower ones. A sputtered or ALD film isn't made so, and its structure may differ.", "known_errors": "At 34 sites r²SCAN's search was repeated with twice the effort and another seed. Of their 50 lowest barriers, 37 stayed within 0.05 eV. The rest moved by a median of 24%, and three several-fold, mostly as the defect began in another form. At the full cutoff and with opposite finite differences, 12 hops' r²SCAN prefactors moved by 0.08 of a decade (root mean square; 20%), but the harmonic approximation itself wasn't tested. Converged again in cells eight times as large, in r²SCAN at the lower cutoff, 61 barriers moved by 0.10 eV (root mean square; 12% of their mean), and most where the defect rearranges the film widely. Nine more had saddles whose filled level lay over r²SCAN's conduction edge or within 0.3 eV of it, and at least four of those ionised. Even with their electrons kept at the defect, the nine fell by 25% on average (17% in HSE06 at those structures), and two by over 75%. At the same structures, 31 r²SCAN barriers differed in VASP by 0.05 eV (root mean square; 6%). Against the RPA at the same structures, 36 barriers of defects with H were on average 12% lower in r²SCAN, and 7 to 8% in HSE06 and DD-PBE0, while HISS's scattered by 12%. For 24 of bare vacancies, the root mean square difference was 5% in HSE06 and DD-PBE0, 10% in r²SCAN and 14% in HISS. ", "lab_check": "We found no measurement of single hops in a film, or of H⁻'s, so only H⁺'s long-range diffusion was tested. For H⁺ in crystalline In₂O₃, HSE06's diffusivity at 450 °C was 6 times the measured one, within our bar of 30 times, but its activation energy was 44% (0.21 eV) too high, which misses our bar of 25%. In amorphous InGaZnO₄, HSE06's diffusivity (a geometric mean of eight cells) was off from four measured ones by a factor of 12 (from the logarithms' root mean square), within the bar of 30, being about 12 times too low at 100 °C and 19 times too high at 400. Its activation energy was 54% (0.44 eV) over the slope through those four, which misses the bar of 25%, and the other methods' were 46 to 68% over. The search was widened after the first comparison, in which HSE06 had a factor of 14 and 61%. The four are from one study, by way of a later paper's figure, of films rich in H whose ratio we took to be 1:1:1, and don't lie on one line: deuterium's slope up to 200 °C is 0.89 eV, and H's from 300 °C is 1.29. In crystalline ZnO, where we set no bar as measured slopes disagree, HSE06's diffusivity at 300 °C was about 85 times two measured ones, which traps may lower. Models of films' anneals and transistors' drift that were built on like calculations have missed their tests against measurements.", "cell": {"atoms": "In24 Ga24 Zn24 O96", "side_Å": 13.06, "film's_density_g/cm³": 5.75}, "site": "cell 1, site 88, an O that was chosen at random, apart from its cell's others", "charges": [{"charge": "+1", "start": {"hydrogen_is": "a hydroxyl", "hydrogen": [{"nearest_O_Å": 0.983, "next_O_Å": 1.79, "between_those_O_Å": 2.76, "nearest_O's_metals": "Ga at 1.87 Å (4 O), In at 2.26 Å (6 O)", "Bader_charge_e": 0.61}]}, "search": "17 relaxations at neighbouring places, 17 NEBs and 19 saddles", "hops": [{"hop": "the proton moves to another O", "saddles_on_the_way": 1, "H_moves_Å": [1.47], "film's_change": {"furthest_move": "O by 0.68 Å", "move_over_0.5_Å": "1 O"}, "saddle": {"its_unstable_mode_moves_most": "H", "hydrogen": [{"nearest_O_Å": 1.209, "next_O_Å": 1.24, "between_those_O_Å": 2.41, "nearest_O's_metals": "In at 2.12 Å (5 O), In at 2.14 Å (5 O), In at 2.21 Å (5 O)", "Bader_charge_e": 0.63}], "atoms_within_3.5_Å_of_the_moving_H_xyz": "H 0.00 0.00 0.00; O 1.02 0.33 -0.56; O -0.88 -0.07 0.88; In 1.87 0.12 1.46; O 1.44 -1.85 1.01; In 0.30 2.11 -1.51; O -1.60 1.13 -1.84; O 0.19 2.67 0.46; In -0.98 1.79 1.92; Ga -2.09 -1.35 1.35; In 2.15 -1.09 -1.66; O 0.30 -1.28 -2.64; Ga -1.16 -0.23 -3.01; O 0.95 1.11 3.03", "imaginary_wavenumber_cm⁻¹": 908}, "end": {"hydrogen_is": "a hydroxyl", "hydrogen": [{"nearest_O_Å": 0.975, "next_O_Å": 2.15, "between_those_O_Å": 2.75, "nearest_O's_metals": "In at 2.15 Å (5 O), In at 2.18 Å (5 O), In at 2.19 Å (5 O)", "Bader_charge_e": 0.6}]}, "end_over_the_start_eV": {"r²SCAN": 0.21, "HSE06": 0.24, "DD-PBE0": 0.24, "HISS": 0.27, "HSE06, relaxed": 0.24}, "barrier_eV": {"r²SCAN": 0.44, "HSE06": 0.49, "DD-PBE0": 0.51, "HISS": 0.6, "HSE06, relaxed": 0.49}, "barrier's_range_across_methods": {"eV": 0.16, "percent_of_their_mean": 31}, "zero-point_change_eV": -0.16, "rates": {"100 °C": {"prefactor_THz": 6000.0, "log10_of_the_rate_per_second": {"r²SCAN": 9.8, "HSE06": 9.2, "DD-PBE0": 8.9, "HISS": 7.7, "HSE06, relaxed": 9.2}, "range_in_decades": 2.1, "H's_rate_over_D's": 4.2}, "250 °C": {"prefactor_THz": 1600.0, "log10_of_the_rate_per_second": {"r²SCAN": 11.0, "HSE06": 10.5, "DD-PBE0": 10.3, "HISS": 9.5, "HSE06, relaxed": 10.5}, "range_in_decades": 1.5, "H's_rate_over_D's": 2.8}, "400 °C": {"prefactor_THz": 830.0, "log10_of_the_rate_per_second": {"r²SCAN": 11.6, "HSE06": 11.3, "DD-PBE0": 11.1, "HISS": 10.4, "HSE06, relaxed": 11.3}, "range_in_decades": 1.2, "H's_rate_over_D's": 2.3}}}, {"hop": "the proton moves to another O", "saddles_on_the_way": 1, "H_moves_Å": [2.65], "film's_change": {"furthest_move": "O by 0.40 Å"}, "saddle": {"its_unstable_mode_moves_most": "H", "hydrogen": [{"nearest_O_Å": 1.185, "next_O_Å": 1.26, "between_those_O_Å": 2.43, "nearest_O's_metals": "In at 2.16 Å (5 O), Ga at 2.24 Å (5 O), In at 2.27 Å (6 O)", "Bader_charge_e": 0.61}], "atoms_within_3.5_Å_of_the_moving_H_xyz": "H 0.00 0.00 0.00; O 1.04 -0.55 0.13; O -1.03 0.73 0.03; In 1.65 1.53 0.20; Ga -2.35 -0.47 0.42; In 0.14 -2.18 1.41; O -1.76 -1.52 1.76; O 1.62 1.69 -1.89; O 0.80 2.12 2.03; In -1.19 2.66 0.96; O 0.55 -0.71 3.22; O 0.18 3.38 -0.46; Ga 3.03 -1.57 0.18; In 2.09 -0.08 -2.78", "imaginary_wavenumber_cm⁻¹": 779}, "end": {"hydrogen_is": "a hydroxyl", "hydrogen": [{"nearest_O_Å": 0.969, "next_O_Å": 2.49, "between_those_O_Å": 2.71, "nearest_O's_metals": "Ga at 2.15 Å (5 O), In at 2.24 Å (6 O), In at 2.30 Å (6 O)", "Bader_charge_e": 0.57}]}, "end_over_the_start_eV": {"r²SCAN": 0.25, "HSE06": 0.29, "DD-PBE0": 0.29, "HISS": 0.34, "HSE06, relaxed": 0.29}, "barrier_eV": {"r²SCAN": 0.45, "HSE06": 0.49, "DD-PBE0": 0.52, "HISS": 0.61, "HSE06, relaxed": 0.49}, "barrier's_range_across_methods": {"eV": 0.16, "percent_of_their_mean": 31}, "zero-point_change_eV": -0.16, "rates": {"100 °C": {"prefactor_THz": 1300.0, "log10_of_the_rate_per_second": {"r²SCAN": 9.1, "HSE06": 8.4, "DD-PBE0": 8.1, "HISS": 6.9, "HSE06, relaxed": 8.5}, "range_in_decades": 2.2, "H's_rate_over_D's": 3.6}, "250 °C": {"prefactor_THz": 370.0, "log10_of_the_rate_per_second": {"r²SCAN": 10.3, "HSE06": 9.8, "DD-PBE0": 9.6, "HISS": 8.7, "HSE06, relaxed": 9.9}, "range_in_decades": 1.5, "H's_rate_over_D's": 2.6}, "400 °C": {"prefactor_THz": 200.0, "log10_of_the_rate_per_second": {"r²SCAN": 11.0, "HSE06": 10.6, "DD-PBE0": 10.4, "HISS": 9.7, "HSE06, relaxed": 10.6}, "range_in_decades": 1.2, "H's_rate_over_D's": 2.1}}}, {"hop": "the proton moves to another O", "saddles_on_the_way": 1, "H_moves_Å": [2.93], "film's_change": {"furthest_move": "O by 0.42 Å"}, "saddle": {"its_unstable_mode_moves_most": "H", "hydrogen": [{"nearest_O_Å": 1.227, "next_O_Å": 1.26, "between_those_O_Å": 2.49, "nearest_O's_metals": "Ga at 1.83 Å (4 O), In at 2.29 Å (6 O)", "Bader_charge_e": 0.62}], "atoms_within_3.5_Å_of_the_moving_H_xyz": "H 0.00 0.00 0.00; O -0.41 0.36 1.10; O 0.43 -0.35 -1.14; Ga -0.74 0.33 -2.39; Ga -1.58 -0.86 1.82; O -1.20 1.89 -1.44; O 2.03 -1.20 1.37; O 2.41 1.38 -0.35; In 0.80 2.55 -1.00; In 2.62 -0.57 -1.01; In 2.19 0.90 1.69; O 0.73 2.97 1.04; In -0.59 2.21 2.44; O -2.73 -1.84 0.81; Ga -2.73 1.99 -0.39", "imaginary_wavenumber_cm⁻¹": 1060}, "end": {"hydrogen_is": "a hydroxyl", "hydrogen": [{"nearest_O_Å": 0.971, "next_O_Å": 2.63, "between_those_O_Å": 2.58, "nearest_O's_metals": "Ga at 1.99 Å (4 O), In at 2.31 Å (6 O), In at 2.36 Å (5 O)", "Bader_charge_e": 0.59}]}, "end_over_the_start_eV": {"r²SCAN": 0.4, "HSE06": 0.43, "DD-PBE0": 0.44, "HISS": 0.48, "HSE06, relaxed": 0.43}, "barrier_eV": {"r²SCAN": 1.01, "HSE06": 1.17, "DD-PBE0": 1.24, "HISS": 1.48, "HSE06, relaxed": 1.17}, "barrier's_range_across_methods": {"eV": 0.47, "percent_of_their_mean": 39}, "zero-point_change_eV": -0.22, "rates": {"100 °C": {"prefactor_THz": 190000.0, "log10_of_the_rate_per_second": {"r²SCAN": 3.7, "HSE06": 1.5, "DD-PBE0": 0.6, "HISS": -2.6, "HSE06, relaxed": 1.5}, "range_in_decades": 6.3, "H's_rate_over_D's": 6.0}, "250 °C": {"prefactor_THz": 31000.0, "log10_of_the_rate_per_second": {"r²SCAN": 6.8, "HSE06": 5.2, "DD-PBE0": 4.6, "HISS": 2.3, "HSE06, relaxed": 5.2}, "range_in_decades": 4.5, "H's_rate_over_D's": 3.3}, "400 °C": {"prefactor_THz": 13000.0, "log10_of_the_rate_per_second": {"r²SCAN": 8.6, "HSE06": 7.3, "DD-PBE0": 6.9, "HISS": 5.1, "HSE06, relaxed": 7.4}, "range_in_decades": 3.5, "H's_rate_over_D's": 2.5}}, "notes": ["Its prefactor is unusually large, as the modes are much softer at the saddle. The harmonic rate may be too high."]}]}, {"charge": "−1", "start": {"hydrogen_is": "H on metal", "hydrogen": [{"nearest_O_Å": 2.443, "its_metals": "Ga at 1.67 Å (4 O), Zn at 1.82 Å (4 O)", "Bader_charge_e": -0.47}]}, "search": "22 relaxations at neighbouring places, 12 NEBs and 16 saddles", "ionising": "It can give electrons to the conduction band, as it becomes a hydroxyl. In r²SCAN the lowest such way found has its top 1.19 eV over the start. That is only an upper bound, and has no rate, since the band lies well over its true edge at this k-point. That way is lower than any hop that was found at this charge, so in r²SCAN it would probably ionise first.", "hops": [{"hop": "H moves among the metals", "saddles_on_the_way": 1, "H_moves_Å": [3.17], "film's_change": {"furthest_move": "O by 1.18 Å", "move_over_0.5_Å": "2 O", "bonds_broken": "1 In–O and 1 Ga–O", "bonds_made": "1 In–O and 1 Ga–O"}, "saddle": {"its_unstable_mode_moves_most": "H", "hydrogen": [{"nearest_O_Å": 2.212, "its_metals": "Zn at 1.71 Å (4 O), In at 2.07 Å (5 O), In at 2.12 Å (5 O)", "Bader_charge_e": -0.44}], "atoms_within_3.5_Å_of_the_moving_H_xyz": "H 0.00 0.00 0.00; Zn -1.22 -0.29 1.15; In -0.68 0.12 -1.96; In 1.67 1.28 0.33; O 0.58 -1.12 1.82; O -2.08 0.74 -0.44; O 2.05 -0.61 -0.76; O 0.30 2.03 -1.22; Ga 1.82 -1.82 0.61; O 0.22 2.74 1.16; Ga -1.45 2.64 -0.38; O -0.16 -1.78 -2.60; O -2.01 -2.11 1.56", "imaginary_wavenumber_cm⁻¹": 316}, "end": {"hydrogen_is": "H on metal", "hydrogen": [{"nearest_O_Å": 2.253, "its_metals": "Zn at 1.69 Å (4 O), In at 1.83 Å (5 O)", "Bader_charge_e": -0.42}]}, "end_over_the_start_eV": {"r²SCAN": 0.69, "HSE06": 0.62, "DD-PBE0": 0.61, "HISS": 0.56, "HSE06, relaxed": 0.61}, "barrier_eV": {"r²SCAN": 1.37, "HSE06": 1.32, "DD-PBE0": 1.32, "HISS": 1.33, "HSE06, relaxed": 1.32}, "barrier's_range_across_methods": {"eV": 0.06, "percent_of_their_mean": 4}, "zero-point_change_eV": -0.02, "rates": {"100 °C": {"prefactor_THz": 16.0, "log10_of_the_rate_per_second": {"r²SCAN": -5.3, "HSE06": -4.5, "DD-PBE0": -4.6, "HISS": -4.7, "HSE06, relaxed": -4.6}, "range_in_decades": 0.8, "H's_rate_over_D's": 1.4}, "250 °C": {"prefactor_THz": 15.0, "log10_of_the_rate_per_second": {"r²SCAN": 0.0, "HSE06": 0.5, "DD-PBE0": 0.5, "HISS": 0.4, "HSE06, relaxed": 0.5}, "range_in_decades": 0.5, "H's_rate_over_D's": 1.3}, "400 °C": {"prefactor_THz": 15.0, "log10_of_the_rate_per_second": {"r²SCAN": 2.9, "HSE06": 3.3, "DD-PBE0": 3.3, "HISS": 3.2, "HSE06, relaxed": 3.3}, "range_in_decades": 0.4, "H's_rate_over_D's": 1.3}}}]}], "note_on_the_runs": "A run of rough relaxations has up to four, with the time of all and the steps of the longest.", "run_times": ["rough r²SCAN relaxations of a search, in our DFT code, 11 runs (169 atoms): 63 to 493 s each on 8 vCPUs (AMD EPYC, Intel Xeon).", "rough r²SCAN bands, with their saddles and descents, in our DFT code, 29 runs (169 atoms): 190 to 2,377 s each on 8 vCPUs (AMD EPYC, Intel Xeon).", "r²SCAN saddle search and single point, in our DFT code, 5 runs (169 atoms): 256 to 465 s each on 8 vCPUs (AMD EPYC).", "single points in HSE06, DD-PBE0, HISS, with the search for lower states, in our DFT code, 6 runs (169 atoms): 39 to 56 s each on one H200.", "HSE06 saddle search and single point, in our DFT code, 4 runs (169 atoms): 26 to 37 s each on one H200.", "r²SCAN relaxation and single point, in our DFT code, 4 runs (169 atoms): 201 to 294 s each on 8 vCPUs (AMD EPYC).", "HSE06 relaxation and single point, in our DFT code, 4 runs (169 atoms): 20 to 26 s each on one H200.", "the whole cell's rough r²SCAN force constants, by finite differences, in our DFT code, 4 runs (169 atoms): 183 to 207 s each on one H100.", "single points in HSE06, DD-PBE0, HISS, with the search for lower states, in our DFT code, 2 runs (169 atoms): 39 to 42 s each on one H100.", "the whole cell's rough r²SCAN force constants, by finite differences, in our DFT code, 2 runs (169 atoms): 176 to 209 s each on one H200."]}